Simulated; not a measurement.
{"formula": "Ga2Te5", "space_group": "I4/m", "property": "core-level shift in X-ray photoemission", "of": {"line": "Ga 2p", "reference": "gallium, in space group 64"}, "method": {"name": "r²SCAN without spin–orbit coupling, with a core electron taken out of one atom in a supercell of 28 atoms, and the valence electrons relaxed (ΔSCF). Our own script subtracts the reference crystal's result", "program": "VASP 6.6.1, with our DFT code and pydefect 0.10.1 for a charged supercell's images", "known_error": "In our tests on 31 lines of mostly covalent crystals with a gap and no oxygen or halogen, it missed the measured shifts by 0.3 eV on average, usually too high, and by about 0.9 in diamond, AlN and ZnS, while in ionic oxides most shifts were about 1 eV too high."}, "notes": ["The hole leaves the supercell charged. The screening part includes a correction of +0.17 eV for its periodic images, with the electrons' permittivity of 10.1 to 14.6 that our DFT code gives in r²SCAN.", "Counted from the valence band's top, as the known error's measurements of such crystals are too, a shift tells as much of that top as of the atom's charge. Counted from the Fermi level, as most spectra are, the line would lie higher by up to that top's real distance from the conduction band. The top is r²SCAN's, whose error differs between kinds of state, so a small shift between two crystals with unlike tops may be the functional's.", "If the valence band's top is mainly of the p states of Te, spin–orbit coupling would raise it, and the shift with it, by tenths of an eV.", "A positive shift is a higher binding energy than the reference's. The initial-state part is from the level's depth in the ground state, and the screening part is positive where the hole is screened less well than in the reference. Satellites, vibrations and surfaces are left out.", "The level's depth is from the crystal's own cell, and the screening part from two runs of the supercell with the same settings, with the hole and without. There the hole's atom is a species of its own, and the others may have softer PAW files.", "The reference was calculated at its measured structure.", "The remaining notes are on the crystal's structure and ground state.", "Without spin–orbit coupling, a narrow gap in r²SCAN+rVV10 of a compound of Sb, Te, Hg or Tl can be too wide as well as too narrow."], "caution": "The crystal's structure or ground state is in some doubt; see the notes after the results.", "values": {"binding_energy_from_the_valence_band_top_eV": 1116.63, "binding_energy_shift_eV": 0.23, "initial_state_part_eV": -0.28, "screening_part_eV": 0.51, "counted_from": "the valence band's top", "reference_counted_from": "the Fermi level"}, "structure": {"cell": {"a": 8.004, "c": 6.862}, "sites": [["Ga", "4d", 0, 0.5, 0.25], ["Te", "2a", 0, 0, 0], ["Te", "8h", 0.1855, 0.3303, 0]], "relaxed_in": "r²SCAN+rVV10", "starting_structure": "a calculated one from the Materials Project"}, "ground_state": {"method": "r²SCAN+rVV10", "program": "our DFT code", "energy_above_hull_meV_per_atom": 0, "magnetic_order": "none"}, "notes_on_the_results": {"notes": ["The remaining notes are on the crystal's structure and ground state.", "Only estimates put some other structures of this formula higher, so one may still be lower. They rest on stored DFT results in our DFT code's r²SCAN, shifted by a fit to the scale of our DFT code's r²SCAN+rVV10. Only the shift depends on structures that a learned potential relaxed."]}, "run_times": {"this_property": ["Our DFT code, r²SCAN DFPT permittivity and Born charges with their ground state (7 atoms, 96 k-points, 7×7×7 k-mesh for the density and further k-points of its own for the field's response): 39 s on 16 vCPUs (AMD EPYC).", "pydefect, image-charge correction: 1 s on 4 vCPUs (AMD EPYC).", "Its runs, timed or not, include those on its reference."]}}